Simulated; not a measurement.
{"formula": "C26H40P2", "space_group": "P-1", "property": "refractive index and optical absorption", "method": {"name": "r²SCAN+rVV10 by independent particles, moved to HSE06's gap, without excitons, local fields, phonons or spin–orbit coupling", "program": "dft", "known_error": "In our tests on three crystals of molecules or rare-gas atoms the refractive index was 6 to 9% too high, partly because their relaxed cells are denser than the measured ones."}, "notes": ["Local fields, which are strong in a molecule or a molecular ion, would lower the index most along its bonds, and can halve the birefringence.", "The onsets rest on HSE06's gap, which is too narrow in such crystals, and leave out excitons, which lower a real edge and so take back much of that error, or reverse it. In our two tests, that gap lay 0.3 and 0.4 eV above the measured edge of absorption.", "Coordinates of k are in the reciprocal axes of the conventional cell.", "The remaining notes are on the crystal's structure and ground state.", "In a crystal of molecules, the gap in r²SCAN+rVV10 was typically 35 to 45% narrower than by G₀W₀ in our tests."], "values": {"refractive_index_at_long_wavelengths": 1.72, "electronic_permittivity": 2.96, "refractive_index_at_589_nm": 1.76, "refractive_index_at_589_nm_by_polarisation": {"at 35° from b": 1.63, "at 13° from c": 1.8, "at 56° from b": 1.83}, "birefringence_at_long_wavelengths": 0.174, "birefringence_at_589_nm": 0.199, "abbe_number": 29, "onset_of_direct_absorption_at_1_per_μm_eV": 4.5, "onset_above_band_gap_eV": 0.03, "onset_of_direct_absorption_at_10_per_μm_eV": 4.66, "direct_absorption_at_589_nm_per_μm": 0, "efficiency_of_an_ideal_solar_cell_0.5_μm_thick_by_direct_absorption_percent": 0.0}, "structure": {"cell": {"a": 6.923, "b": 7.146, "c": 12.605, "alpha": 89.74, "beta": 77.59, "gamma": 73.47}, "sites": [["C", "2i", 0.0149, 0.1997, 0.1021], ["C", "2i", 0.0376, 0.7532, 0.7865], ["C", "2i", 0.1081, 0.6939, 0.9638], ["C", "2i", 0.1643, 0.7901, 0.4545], ["C", "2i", 0.2131, 0.6011, 0.7425], ["C", "2i", 0.2789, 0.4358, 0.3893], ["C", "2i", 0.2864, 0.5422, 0.9204], ["C", "2i", 0.3323, 0.1156, 0.6612], ["C", "2i", 0.3414, 0.4946, 0.8075], ["C", "2i", 0.3425, 0.6232, 0.3915], ["C", "2i", 0.4229, 0.0101, 0.8389], ["C", "2i", 0.4202, 0.4455, 0.9961], ["C", "2i", 0.495, 0.0874, 0.7289], ["H", "2i", 0.0567, 0.1636, 0.2659], ["H", "2i", 0.0391, 0.8324, 0.4111], ["H", "2i", 0.0687, 0.7292, 0.051], ["H", "2i", 0.1006, 0.7461, 0.5346], ["H", "2i", 0.1496, 0.0791, 0.0671], ["H", "2i", 0.1533, 0.4553, 0.3466], ["H", "2i", 0.1895, 0.2259, 0.7009], ["H", "2i", 0.2125, 0.9193, 0.4673], ["H", "2i", 0.2239, 0.3969, 0.4722], ["H", "2i", 0.2524, 0.5665, 0.6554], ["H", "2i", 0.2849, 0.1166, 0.8863], ["H", "2i", 0.2939, -0.0213, 0.653], ["H", "2i", 0.3239, 0.4462, 0.0773], ["H", "2i", 0.383, 0.8752, 0.8279], ["H", "2i", 0.3846, 0.1594, 0.5794], ["H", "2i", 0.3633, 0.0212, 0.3144], ["H", "2i", 0.4073, 0.3132, 0.348], ["H", "2i", 0.4724, 0.5986, 0.4317], ["H", "2i", 0.4582, 0.0207, 0.1136], ["H", "2i", 0.5028, 0.2932, 0.9692], ["P", "2i", 0.4146, 0.6954, 0.2499]], "relaxed_in": "r²SCAN+rVV10", "starting_structure": "a measured one from the Crystallography Open Database"}, "ground_state": {"method": "r²SCAN+rVV10", "program": "dft", "energy_above_hull_meV_per_atom": 87, "magnetic_order": "none"}, "notes_on_the_results": {"notes": ["Every transition is moved up by 0.85 eV, which makes the least direct gap 4.47 eV, as in HSE06. That is also its band gap, to within 0.02 eV.", "The transition across r²SCAN+rVV10's least direct gap, at the zone-boundary point k = (0, 0.5, 0), is forbidden or nearly so: its Kane energy 2|p|²/m is under 0.01 eV. The first transition at that point whose mean Kane energy is 1 eV or more lies 1.02 eV higher.", "Some polarisation reaches 1 per μm at 4.47 eV, and at 4.67 eV all of them do, a spread of 0.19 eV. The first polarisation lies at 39° from b and the last at 44° from b, 78° apart.", "Up to 11 eV, the mean ε₂, smoothed by 0.1 eV, has peaks of 1.1 at 4.8 eV and 3.9 at 5.9 eV."]}, "run_times": {"this_property": ["HSE06 single point with band energies (68 atoms, 12 k-points, bands at 7 k-points): 34 s on 16 vCPUs (AMD EPYC).", "r²SCAN+rVV10 single point with independent-particle optics (68 atoms, 32 k-points, 228 bands, k·p interpolation between the k-points): 52 s on 16 vCPUs (AMD EPYC).", "r²SCAN+rVV10 single point with independent-particle optics (68 atoms, 32 k-points, 1 k-point for the optics, 98 empty bands): 35 s on 16 vCPUs (Intel Xeon).", "Together these used 32 vCPU-minutes."]}}